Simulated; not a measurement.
{"formula": "Ca2InOsO6", "space_group": "P2_1/c", "property": "Mössbauer parameters", "of": {"nucleus": "189Os"}, "method": {"name": "r²SCAN", "program": "dft", "known_error": "These runs use the DFT code's usual PAW data, as the ground state did."}, "notes": ["The parameters are for atoms at rest. Velocities are for the γ ray of 36.2 keV. The coupling is eQVzz, for the ground level's tabulated quadrupole moment Q of +860 mb (Stone, IAEA, INDC(NDS)-0833, 2021).", "The hyperfine field rests on the calculated magnetic order, leaves out its orbital and dipolar parts, which can be as large, and isn't given as a value. It has hardly been tested at this nucleus, and may be several times off.", "The isomer shift is against a source of ¹⁸⁹Ir, from the density at the nucleus by a straight line that is fitted to the measured shifts of 5 sites. So few sites, none of them in an alloy, make the known error itself unsure, and three of them are complex ions, which we calculated in salts of our own choice. We haven't compared this nucleus's calculated couplings with measured ones.", "Spin–orbit coupling is left out, which can move the gradients at and beside In and Os. In our tests it moved some heavy elements' by next to nothing, and Bi's in Bi₂Se₃ by over half.", "The gradients are those of the magnetic state, whose order, uneven filling of the orbitals or slight distortion can give a site a gradient or an asymmetry that the structure's symmetry forbids.", "The gradient at Os depends on how its open d shell is filled, which spin–orbit coupling, left out here, can change. In our tests on four salts of Fe with nearly degenerate d orbitals, the splittings were mostly 1.6 to 3 times too large.", "Where the asymmetry is near 1, the signs and Vzz's axis say little.", "A range runs over a site's atoms, which the magnetic state makes differ.", "The remaining notes are on the crystal's structure and ground state.", "With spin–orbit coupling a gap in r²SCAN is usually too narrow, so it needn't be nearer the real one than the gap without.", "The magnetic orders were compared without spin–orbit coupling, which is strong on Os, and can change which is lowest.", "r²SCAN can choose the wrong magnetic order, or give one to a crystal that really has none."], "caution": "The crystal's structure or ground state is in some doubt; see the notes after the results.", "structure": {"cell": {"a": 5.476, "b": 5.691, "c": 9.564, "beta": 124.81}, "sites": [["Ca", "4e", 0.2646, 0.0584, 0.7487], ["In", "2a", 0, 0, 0], ["Os", "2d", 0.5, 0, 0.5], ["O", "4e", 0.1559, 0.0402, 0.2623], ["O", "4e", 0.2607, 0.6887, 0.0523], ["O", "4e", 0.376, 0.2128, 0.0588]], "relaxed_in": "r²SCAN", "starting_structure": "a calculated one from the Materials Project"}, "values": {"sites": {"Os": {"isomer_shift_mm_per_s": -0.02, "quadrupole_coupling_mm_per_s": -1.76, "Vzz_1e21_V_per_m2": -2.46, "asymmetry": {"from": 0.58, "to": 0.88}, "contact_hyperfine_field_T": null}}}, "ground_state": {"method": "r²SCAN", "program": "dft", "energy_above_hull_meV_per_atom": 0, "magnetic_order": "antiferromagnetic"}, "notes_on_the_results": {"notes": ["At Os the calculation gives a contact hyperfine field of size 106.6 T.", "By Löwdin's projections in the DFT code, Os's d orbitals hold 5.70 electrons, and dxy + dx²−y² − (dxz + dyz)/2 − dz² is −0.01, with z along the axis of Vzz. These counts move charge from anions to cations, so they compare only between sites with like neighbours, and to about 0.03 electron. A positive imbalance makes Vzz more positive, but uneven p orbitals, which aren't counted, often outweigh it.", "The remaining notes are on the crystal's structure and ground state.", "The ground state's band edges weren't searched for again with spin–orbit coupling, so its gap with that may be too wide.", "Without a U, the gap in r²SCAN of a compound with moments on an open d shell can be several times too narrow."]}, "run_times": {"this_property": ["r²SCAN single point with electric field gradients (40 atoms, 96 k-points, spin-polarised): 1.9 min on 16 vCPUs (Intel Xeon).", "r²SCAN single point (40 atoms, 96 k-points, spin-polarised): 80 s on 16 vCPUs (AMD EPYC).", "Together these used 51 vCPU-minutes."]}}